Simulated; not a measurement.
{"formula": "RuSi", "space_group": "P2_13", "property": "Seebeck coefficient against doping and temperature", "of": {"carriers": "holes"}, "method": {"name": "Boltzmann equation at a constant relaxation time, on HSE06's bands with spin–orbit coupling, as our own script fitted them to its levels and r²SCAN's", "program": "The DFT code and BoltzTraP2 26.3.1", "known_error": "In our tests on 16 doped crystals with gaps under 1 eV in r²SCAN, it missed 66 measured coefficients by 20 μV/K in the median, and nine in ten by under 70."}, "notes": ["BoltzTraP2 interpolated the bands from 291 k-points that symmetry leaves distinct, and misses further points near the edges by about 1 meV.", "In an intermetallic compound of a transition metal, HSE06 can make the gap far too wide.", "Each mass is that of one parabolic band with as many holes and the same conductivity or Seebeck coefficient. Those are of the holes alone, and count the undoped crystal's own among them.", "While one sign of carrier conducts, the coefficient depends on how the relaxation time changes with energy, and not on its length. The second set of values has scattering in proportion to the density of states, which in doped crystals missed measurements by more, nearly always falling short, and sometimes had the wrong sign.", "Doping only moves the Fermi level in the static crystal's bands, which is crude at 10²¹ per cm³. Phonon drag and polarons are left out, and whether the crystal can be so doped or so heated isn't calculated.", "The remaining notes are on the crystal's structure and ground state.", "In an intermetallic compound, boride, carbide or silicide of a transition metal, the gap in r²SCAN can be too wide as well as too narrow."], "caution": "Some of these results are doubtful; see the notes after them.", "values": {"net_doping_per_cm3": [1e+18, 1e+19, 1e+20, 1e+21], "seebeck_coefficient_microvolt_per_K": {"300 K": [620, 422, 232, 91], "600 K": [175, 484, 329, 152], "900 K": [18, 95, 328, 188]}, "seebeck_coefficient_with_scattering_by_density_of_states_microvolt_per_K": {"300 K": [554, 356, 169, 61], "600 K": [437, 454, 273, 121], "900 K": [237, 277, 318, 165]}, "conductivity_over_relaxation_time_1e18_per_ohm_m_s": {"300 K": [0.022, 0.22, 2.2, 18], "600 K": [0.069, 0.2, 1.9, 18], "900 K": [0.82, 0.85, 2.0, 17]}, "undoped_seebeck_coefficient_microvolt_per_K": {"600 K": 15, "900 K": 9}, "undoped_seebeck_coefficient_with_scattering_by_density_of_states_microvolt_per_K": {"600 K": 371, "900 K": 232}, "undoped_conductivity_over_relaxation_time_1e18_per_ohm_m_s": {"600 K": 0.065, "900 K": 0.82}, "undoped_carriers_of_each_sign_per_cm3": {"600 K": 1.8e+18, "900 K": 2.5e+19}, "fermi_level_below_the_valence_band_top_eV": {"300 K": [-0.12, -0.06, 0.0, 0.11], "600 K": [-0.26, -0.18, -0.06, 0.09], "900 K": [-0.26, -0.24, -0.14, 0.06]}, "conductivity_mass_in_electron_masses": {"300 K": [1.3, 1.3, 1.3, 1.6], "600 K": [1.5, 1.5, 1.5, 1.6], "900 K": [1.6, 1.6, 1.6, 1.6]}, "seebeck_mass_in_electron_masses": {"300 K": [2.7, 2.7, 2.7, 3.2], "600 K": [3.0, 3.0, 3.0, 3.1], "900 K": [2.9, 2.9, 2.9, 2.9]}, "highest_power_factor_over_relaxation_time_1e10_W_per_m_K2_s": {"300 K": 15, "600 K": 41, "900 K": 61}, "doping_at_that_power_factor_per_cm3": {"300 K": 6e+20, "600 K": 1e+21, "900 K": 1e+21}, "seebeck_coefficient_at_that_power_factor_microvolt_per_K": {"300 K": 112, "600 K": 152, "900 K": 188}, "gap_of_these_bands_eV": 0.64}, "structure": {"cell": {"a": 4.705}, "sites": [["Ru", "4a", 0.1205, 0.1205, 0.1205], ["Si", "4a", 0.4123, 0.4123, 0.4123]], "relaxed_in": "r²SCAN", "starting_structure": "a calculated one from the Materials Project"}, "ground_state": {"method": "r²SCAN", "program": "dft", "energy_above_hull_meV_per_atom": 0, "magnetic_order": "none"}, "notes_on_the_results": {"notes": ["The bands are r²SCAN's, corrected by a fit to HSE06's own levels at 44 k-points. Near the edges the fit misses a point that is left out of it by about 6 meV, on average.", "The bands have a gap of 0.64 eV, against a gap of 0.22 eV in r²SCAN with spin–orbit coupling.", "Within 0.3 eV of their top, the valence bands have maxima at a point near k = (0.26, 0, 0) (6 valleys, with one spin) and at a point near k = (0.26, 0, 0) (6 valleys, with one spin, 0.11 eV lower). Here k is in the reciprocal axes of the conventional cell. Valleys with a barrier of under 15 meV between them count as one. Where the coupling parts the spins, a valley that is named for a point may lie beside it.", "The undoped crystal's own electrons and holes change the coefficient by 10 μV/K or more up to 10¹⁹ per cm³ at 600 K and up to 10²⁰ at 900 K, and the second set's often at heavier doping and lower temperature too. Those values hang on the gap, and on giving electrons and holes the same relaxation time.", "The undoped values hang on the gap, and the coefficient above all on the assumption that electrons and holes have the same relaxation time. At 300 K the gap is too wide for the sums to give them.", "The highest power factor is sought among the dopings of 10¹⁷ to 10²¹ per cm³ that give the coefficient the carriers' own sign, and leave the Fermi level within 0.5 eV of the gap. At 600 and 900 K it is still rising at one of those limits."]}, "run_times": {"this_property": ["r²SCAN+SOC single point with band energies, 4 runs (8 atoms, 250 k-points): from 17 s (bands at 35 k-points) to 50 s (bands at 159 k-points) on 16 vCPUs, summing to 1.9 min.", "r²SCAN+SOC single point with band energies, 2 runs (8 atoms, 250 k-points): 38 s (bands at 8 k-points) and 45 s (bands at 4 k-points) on 4 vCPUs.", "Gaussian-process model of a hybrid's correction to the bands, 3 runs: 2 to 3 s each on 4 vCPUs (AMD EPYC), summing to 8 s.", "HSE06+SOC single point with band energies, 2 runs (8 atoms, 54 k-points, light settings): 2.7 min (bands at 16 k-points) and 4.9 min (bands at 20 k-points) on 16 vCPUs (AMD EPYC).", "BoltzTraP2, band interpolation and Boltzmann transport (8 atoms, 18 bands, 291 irreducible k-points): 8 s on 4 vCPUs (AMD EPYC).", "BoltzTraP2, band interpolation and search for valleys (8 atoms, 18 bands, 291 irreducible k-points): 4 s on 4 vCPUs (AMD EPYC).", "Together these used 2.7 vCPU-hours."]}}